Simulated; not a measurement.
{"formula": "SrCa2P2", "space_group": "P-3m1", "property": "Bader charges", "method": {"name": "r²SCAN+rVV10, with Bader's analysis of the density", "program": "our DFT code", "known_error": "In our tests on over 100 crystals, our DFT code's and VASP's mean charges of an element differed by 0.01 e in the median, and by about 0.3 e at most, in perchlorates, where our DFT code's match a calculation with all the electrons."}, "notes": ["A Bader charge is not an oxidation state: in a salt it's usually smaller, and in an alloy it also counts how the atoms share the space.", "Our own script averages the atoms' charges, and gives any maximum of the density on a bond between two like atoms of a non-metal or metalloid to those atoms.", "The remaining notes are on the crystal's structure and ground state.", "The gap in r²SCAN+rVV10 is typically 20 to 30% too narrow, by our tests."], "values": {"mean_charges_e": {"Sr": 1.45, "Ca": 1.39, "P": -2.12}, "mean_basin_volumes_Å3": {"Sr": 20.8, "Ca": 15.5, "P": 44.9}}, "structure": {"cell": {"a": 4.689, "c": 7.435}, "sites": [["Sr", "1a", 0, 0, 0], ["Ca", "2d", "1/3", "2/3", 0.3532], ["P", "2d", "1/3", "2/3", 0.7555]], "relaxed_in": "r²SCAN+rVV10", "starting_structure": "a calculated one from the Alexandria database"}, "ground_state": {"method": "r²SCAN+rVV10", "program": "our DFT code", "energy_above_hull_meV_per_atom": 0, "magnetic_order": "none"}, "run_times": {"this_property": ["Our DFT code, r²SCAN+rVV10 single point with Bader charges (5 atoms, 320 k-points): 7 s on 4 vCPUs (AMD EPYC)."]}}